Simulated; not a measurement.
{"formula": "Na4Ce3YS8", "space_group": "R-3m", "property": "magnetic ground state among collinear orders", "method": {"name": "r²SCAN", "program": "dft", "known_error": "On compounds of Ce, Yb and the actinides in our tests, it told rightly whether a magnet has a net moment or is an antiferromagnet in 29 of 41, and gave moments to 30 of 43 that have no magnetic order. Its competing phases and elements may have used any of our builds. Put on one zero, their energies agreed within 0.13 meV per atom in nine of ten, but about one magnetic run in fifty ended in another state."}, "notes": ["The moments are spins alone, and a site's is that within a sphere whose radius is about 0.4 of its atom's shortest bond.", "r²SCAN leaves the 4f electron of trivalent Ce at the Fermi level, which can make an insulator a metal. A partly filled 4f shell has several states in r²SCAN, and a calculation can end in one that is up to 0.1 eV per atom above the lowest.", "Beside the open 4f shell of trivalent Ce, Eu or Yb, the gap in r²SCAN usually opens at the 4f levels, and was 4 to 8 times too narrow in our tests on five oxides.", "The moment on Ce is the spin alone, without the orbital moment, which opposes the spin and is usually larger."], "caution": "Some of these results are doubtful; see the notes after them.", "structure": {"cell": {"a": 8.243, "c": 19.865}, "sites": [["Na", "3a", 0, 0, 0], ["Na", "9e", 0.5, 0, 0], ["Ce", "9d", 0.5, 0, 0.5], ["Y", "3b", 0, 0, 0.5], ["S", "6c", 0, 0, 0.2456], ["S", "18h", 0.1623, 0.8377, 0.5773]], "relaxed_in": "r²SCAN", "starting_structure": "a calculated one from the Alexandria database"}, "values": {"magnetic_order": "ferromagnetic", "kind_of_order_is_decided_in_this_method": false, "net_moment_μB_per_formula_unit": 3.0, "magnetisation_T": 0.09, "site_moments_μB": {"Ce": 0.99}, "list_of_orders": [{"order": "parallel spins", "energy_meV_per_magnetic_atom": 0}, {"order": "spins opposed in none of the Ce–Ce pairs at 4.12 Å, all at 7.04 Å and none at 7.14 Å", "energy_meV_per_magnetic_atom": 0.0}, {"order": "spins opposed in 2/3 of the Ce–Ce pairs at 4.12 Å, 1/3 at 7.04 Å and 1/3 at 7.14 Å", "energy_meV_per_magnetic_atom": 0.2}, {"order": "spins opposed in 2/3 of the Ce–Ce pairs at 4.12 Å, 2/3 at 7.04 Å and 1/3 at 7.14 Å", "energy_meV_per_magnetic_atom": 0.2}]}, "ground_state": {"method": "r²SCAN", "program": "dft", "energy_above_hull_meV_per_atom": 5}, "notes_on_the_results": {"notes": ["By their coarse meshes of k-points, the list's energies can be several meV off.", "The lowest orders that were compared lie within 1 meV per magnetic atom of each other, so in this method the crystal would order only below about 10 K, if at all, unless other pairs of spins couple more strongly.", "The magnetic order is undecided, since the lowest states are too close to rank with confidence. One of them has opposed spins and no net moment, and the values are for another.", "This is the lowest state found from seven collinear starts. The list's distances and energies, per Ce, are from rougher runs with fewer k-points, on the structure relaxed from parallel spins. With the full k-points, and relaxed only where that promised a gain, the best other state lies within 0.1 meV per Ce of it. The gap depends on the order: in r²SCAN and on the same k-points, another state, with opposed spins and no net moment, has a gap that is 0.06 eV wider. The list leaves out further states, from +0.3 up."]}}